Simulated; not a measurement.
{"formula": "GaAlSb2", "space_group": "P-4m2", "property": "a dopant's or impurity's charge states, levels and formation energy", "of": {"defect": "interstitial Ru"}, "series": ["Guests between the atoms in GaAlSb2 (P-4m2)", "Ru between the atoms in different crystals"], "results": {"r²SCAN+rVV10": {"method": {"name": "r²SCAN+rVV10 supercell at one k-point, searched from several starting structures in PBEsol, corrected for its size, and set against HSE06's band edges, with the energies of the states that are stable or nearly so from a larger supercell of 96 atoms at four k-points", "program": "VASP 6.6.1 for the supercells and the alignment of the band edges, and our DFT code for the host's permittivities, gap in HSE06 and competing phases, with our own scripts for the search, the relaxations and the size correction", "known_error": "As it's run here, against 10 measured levels of interstitials (all in Si or Ge), this method was 0.08 eV off on average, or 7% of the gap (18% at worst), where guessing mid-gap is 27% off. Any that it didn't find in the gap (2) count as at its edge. That passed our mark. As it's run here, against 33 measured levels of 4d and 5d metals on a site (21 in Si or Ge), this method was 0.18 eV off on average, or 14% of the gap (35% at worst), and mostly too high, where guessing mid-gap is 26% off. Any that it didn't find in the gap (5) count as at its edge. That passed our mark. The tests of the method as it's run here weren't blind: the calculation, and our rules for which values count, were refined after results on those cases had been seen, though nothing was fitted to them. Formation energies were checked only for 8 interstitial 3d metals in Si, and were 0.43 eV (16%) from measured ones on average, and mostly too low.", "formation_energies": "They are VASP's, all lowered by 0.04 eV, which is our DFT code's difference from it on single points at a charge of 0, each with its own elements. That is because VASP's PAW files here are lighter."}, "values": {"host_band_gap_in_HSE06_eV": 1.09, "stable_charges": [2, 1, 0], "transition_levels": [{"charges": "+2/+1", "above_valence_band_eV": 0.03, "below_conduction_band_eV": 1.06}, {"charges": "+1/0", "above_valence_band_eV": 0.23, "below_conduction_band_eV": 0.87}], "formation_energy_with_fermi_level_at_valence_band_top_eV": {"+2": 3.16, "+1": 3.19, "0": 3.41, "-1": 4.84, "-2": 5.84}, "formation_energy_with_fermi_level_in_mid_gap_eV": 3.41, "growth_for_these_energies": {"favours_the_defect": "most", "chemical_potentials_from_elements_at_0_K_eV": {"Ru": -1.3}, "in_equilibrium_with": ["elemental Sb", "solid AlSb from the Materials Project", "solid RuAl₂ from the Materials Project"]}, "unpaired_electrons": {"+2": 0, "+1": 1, "0": 2}}, "bader_charges": {"method": "Bader's partition of r²SCAN+rVV10's density in our DFT code, on VASP's structures and spins, in units of e. They are usually much smaller than formal charges.", "by_the_cell's_charge": {"+2": {"guest": -0.31, "nearest_neighbours": [{"element": "Ga", "count": 2, "mean_charge": 0.42, "in_the_perfect_crystal": 0.4}, {"element": "Al", "count": 2, "mean_charge": 1.89, "in_the_perfect_crystal": 1.84}, {"element": "Sb", "count": 6, "mean_charge": -0.99, "in_the_perfect_crystal": -1.12}]}, "+1": {"guest": -0.38, "nearest_neighbours": [{"element": "Ga", "count": 2, "mean_charge": 0.4, "in_the_perfect_crystal": 0.4}, {"element": "Al", "count": 2, "mean_charge": 1.89, "in_the_perfect_crystal": 1.84}, {"element": "Sb", "count": 6, "mean_charge": -1.02, "in_the_perfect_crystal": -1.12}]}, "0": {"guest": -0.42, "nearest_neighbours": [{"element": "Ga", "count": 2, "mean_charge": 0.38, "in_the_perfect_crystal": 0.4}, {"element": "Al", "count": 2, "mean_charge": 1.87, "in_the_perfect_crystal": 1.84}, {"element": "Sb", "count": 6, "mean_charge": -1.07, "in_the_perfect_crystal": -1.12}]}}}, "second_code": {"method": "Our DFT code repeated the stable states in r²SCAN+rVV10 as single points on VASP's structures and spins, with its own PAW files and its own energies of the elements. It then searched each for a lower electronic state, with the spin free and the atoms held. The structures, the band edges, any change in a larger supercell and any hydrogen-like estimate are taken from the first calculation, so those aren't checked.", "levels_above_valence_band": {"(+2/+1)": {"VASP_eV": 0.03, "dft_eV": 0.01, "difference_as_percent_of_the_gap": -2.0}, "(+1/0)": {"VASP_eV": 0.23, "dft_eV": 0.21, "difference_as_percent_of_the_gap": -1.4}}, "formation_energy_from_the_elements_in_mid_gap": {"VASP_eV": 2.15, "dft_eV": 2.11, "difference_as_percent": -1.6}, "search_by_charge": {"+2": "It found no state more than 0.05 eV lower.", "+1": "It found no state more than 0.05 eV lower.", "0": "It found no state more than 0.05 eV lower."}}, "g0w0": {"method": "Our DFT code ran G₀W₀ from r²SCAN, without spin–orbit coupling, on the host's own cell, with a k-mesh of 5×5×3, and on the defect's closed shells, with the supercell's 48 sites and one k-point. A closed shell's quasiparticle gives the level with the atoms held, and our own code corrects that for the cell's size, taking its charge as a point. VASP's energy of the relaxation that follows is added where an electron leaves, and subtracted where one arrives. A level that takes several electrons at once is the mean of its steps. These levels weren't converged in the cell's size or checked against measurements, and a d or f level can depend strongly on the functional from which G₀W₀ starts.", "host's_gap_eV": 1.2, "levels": {"(+2/+1)": {"r²SCAN+rVV10's_level_as_percent_of_HSE06's_gap": 3, "G₀W₀'s_level_above_its_valence_band_eV": 0.12, "as_percent_of_its_gap": 10, "steps": [{"from_charge": 2, "to_charge": 1, "G₀W₀'s_level_with_the_atoms_held_eV": 0.15, "r²SCAN+rVV10's_relaxation_energy_eV": 0.12, "change_in_a_larger_supercell_eV": 0.09}]}}}}, "HSE06": {"method": {"name": "HSE06 supercell at one k-point, with the atoms relaxed from where r²SCAN+rVV10 left them after a search in PBEsol, and corrected for its size, with r²SCAN+rVV10's changes of energy in a larger supercell of 96 atoms at four k-points", "program": "Our DFT code, after the semilocal runs in VASP 6.6.1, with our own scripts for the search, the relaxations and the size correction", "known_error": "As it's run here, against 9 measured levels of interstitials (all in Si or Ge), this method was 0.13 eV off on average, or 12% of the gap (28% at worst), where guessing mid-gap is 26% off. Any that it didn't find in the gap (2) count as at its edge. That missed our pass mark, since it lacked over a fifth of the levels. It gave no value for 1 more. As it's run here, against 33 measured levels of 4d and 5d metals on a site (21 in Si or Ge), this method was 0.12 eV off on average, or 10% of the gap (32% at worst), and mostly too high, where guessing mid-gap is 26% off. Any that it didn't find in the gap (6) count as at its edge. That passed our mark. The tests of the method as it's run here weren't blind: the calculation, and our rules for which values count, were refined after results on those cases had been seen, though nothing was fitted to them."}, "values": {"host_band_gap_eV": 1.09, "stable_charges": [1, 0], "transition_levels": [{"charges": "+1/0", "above_valence_band_eV": 0.13, "below_conduction_band_eV": 0.97}]}}, "DD-RSH-CAM": {"method": {"name": "DD-RSH-CAM supercell at one k-point, with the atoms relaxed from where r²SCAN+rVV10 left them after a search in PBEsol, and corrected for its size, with r²SCAN+rVV10's changes of energy in a larger supercell of 96 atoms at four k-points", "program": "Our DFT code, after the semilocal runs in VASP 6.6.1, with our own scripts for the search, the relaxations and the size correction", "known_error": "As it's run here, against 9 measured levels of interstitials (all in Si or Ge), this method was 0.23 eV off on average, or 20% of the gap (54% at worst), and mostly too high, where guessing mid-gap is 26% off. Any that it didn't find in the gap (2) count as at its edge. That missed our pass mark, since it lacked over a fifth of the levels. It gave no value for 1 more. As it's run here, against 31 measured levels of 4d and 5d metals on a site (21 in Si or Ge), this method was 0.17 eV off on average, or 13% of the gap (32% at worst), and mostly too high, where guessing mid-gap is 25% off. Any that it didn't find in the gap (6) count as at its edge. That passed our mark. It gave no value for 2 more. The tests of the method as it's run here weren't blind: the calculation, and our rules for which values count, were refined after results on those cases had been seen, though nothing was fitted to them."}, "values": {"host_band_gap_eV": 1.16, "stable_charges": [1, 0], "transition_levels": [{"charges": "+1/0", "above_valence_band_eV": 0.01, "below_conduction_band_eV": 1.15}]}}}, "formation_energy_from_the_elements_in_mid_gap": {"about": "The guest comes from its element at 0 K, and any atom that it replaces returns to its own, so no compound limits their chemical potentials. The Fermi level is in the middle of HSE06's gap, and each method has its own lowest charge there. The elements have r²SCAN's structures and magnetic orders in each method, but for weak moments and moves worth under 0.05 eV, and any change that r²SCAN found in a larger supercell is added in each. Unless it's noted otherwise, the r²SCAN and rev-vdW-DF2 values are VASP's, shifted by our DFT code's difference from it on single points in r²SCAN. The HSE06 value comes from the same code and supercells as its levels, with no dispersion forces. The rev-vdW-DF2 value comes from single points in VASP on r²SCAN's structures and spins, at each charge within 0.5 eV of the lowest in r²SCAN. HSE06's and rev-vdW-DF2's formation energies haven't been checked against measurements. HSE06's value rests on elemental Ru, and a hybrid is poorly suited to a metal with partly filled d bands.", "r²SCAN+rVV10": {"program": "VASP, shifted towards our DFT code", "charge": 0, "energy_eV": 2.11}, "HSE06": {"program": "our DFT code", "charge": 0, "energy_eV": 1.68, "by_charge_with_fermi_level_at_valence_band_top_eV": {"+1": 1.55, "0": 1.68}}, "rev-vdW-DF2": {"program": "VASP, shifted towards our DFT code", "charge": 0, "energy_eV": 2.4}, "agreement": {"on_the_sign": "they agree", "spread_eV": 0.72, "spread_as_percent_of_the_mean_size": 35}}, "explaining_quantities": {"about": "These are for the first supercell, and the charges that came out stable, except those whose energy is only an estimate. Each functional relaxes from the last one's structure, and stops once it's predicted to gain under 8 meV more (16 in r²SCAN, after its first step), so distances may be a few hundredths of an Å off its own minimum, or still the last one's. One k-point can split bonds that should be equal, by as much as 6% for a soft centre in a narrow gap, and so a splitting of that size doesn't show a real distortion. A guest's move off its site may be false too. Orbitals are Kohn–Sham ones at the supercell's one k-point, which misses the band edges, and count from that functional's own valence-band top with no correction for the cell's charge, so they aren't transition levels. The nearest atoms needn't all be bonded.", "host_band_edges_on_r²SCAN+rVV10's_structure_with_the_mean_potentials_aligned": {"r²SCAN+rVV10": {"valence_band_top_eV": 0.0, "conduction_band_bottom_eV": 0.73}, "HSE06": {"valence_band_top_eV": -0.23, "conduction_band_bottom_eV": 0.86}}, "host_static_permittivity_in_r²SCAN_principal_values": [13.6, 13.6, 13.6], "r²SCAN+rVV10": {"moments_and_shares": "within VASP's atomic spheres", "by_charge": {"+2": {"no_atom_moved_in_this_functional": true, "nearest_atoms_Å": {"Al": [2.68, 2.7], "Ga": [2.73, 2.75], "Sb": [2.99, 3.0, 3.01, 3.02, 3.03, 3.04]}, "largest_move_of_a_host_atom_Å": 0.09, "the_cell's_moment_μB": 0, "highest_filled_orbital": {"eV": -0.25, "percent_on_the_guest": 9}, "lowest_empty_orbital": {"eV": 0.21, "percent_on_the_guest": 60}}, "+1": {"no_atom_moved_in_this_functional": true, "nearest_atoms_Å": {"Al": [2.66, 2.67], "Ga": [2.67, 2.7], "Sb": [2.99, 3.0, 3.0, 3.02, 3.14, 3.15]}, "largest_move_of_a_host_atom_Å": 0.11, "the_cell's_moment_μB": 1, "moment_on_the_guest_μB": 0.87, "highest_filled_orbital": {"eV": -0.14, "percent_on_the_guest": 49}, "lowest_empty_orbital": {"eV": 0.35, "percent_on_the_guest": 54}}, "0": {"nearest_atoms_Å": {"Ga": [2.62, 2.65], "Al": [2.64, 2.65], "Sb": [3.06, 3.06, 3.09, 3.11, 3.11, 3.11]}, "largest_move_of_a_host_atom_Å": 0.04, "the_cell's_moment_μB": 2, "moment_on_the_guest_μB": 1.54, "highest_filled_orbital": {"eV": 0.13, "percent_on_the_guest": 46}, "lowest_empty_orbital": {"eV": 1.21, "percent_on_the_guest": 61}}}}, "HSE06": {"moments_and_shares": "Hirshfeld's and Voronoi's, in our DFT code", "by_charge": {"+1": {"nearest_atoms_Å": {"Al": [2.67, 2.68], "Ga": [2.68, 2.72], "Sb": [2.99, 3.0, 3.0, 3.02, 3.15, 3.16]}, "largest_move_of_a_host_atom_Å": 0.11, "the_cell's_moment_μB": 1, "moment_on_the_guest_μB": 0.86, "highest_filled_orbital": {"eV": -0.23, "percent_on_the_guest": 4}, "lowest_empty_orbital": {"eV": 0.79, "percent_on_the_guest": 38}}, "0": {"no_atom_moved_in_this_functional": true, "nearest_atoms_Å": {"Ga": [2.62, 2.65], "Al": [2.64, 2.65], "Sb": [3.06, 3.07, 3.09, 3.11, 3.11, 3.11]}, "largest_move_of_a_host_atom_Å": 0.04, "the_cell's_moment_μB": 2, "moment_on_the_guest_μB": 1.54, "highest_filled_orbital": {"eV": 0.03, "percent_on_the_guest": 20}, "lowest_empty_orbital": {"eV": 1.71, "percent_on_the_guest": 8}}}}, "DD-RSH-CAM": {"moments_and_shares": "Hirshfeld's and Voronoi's, in our DFT code", "by_charge": {"+1": {"nearest_atoms_Å": {"Al": [2.68, 2.68], "Ga": [2.69, 2.72], "Sb": [2.99, 3.0, 3.0, 3.02, 3.14, 3.18]}, "largest_move_of_a_host_atom_Å": 0.12, "the_cell's_moment_μB": 1, "moment_on_the_guest_μB": 1.01, "highest_filled_orbital": {"eV": -0.23, "percent_on_the_guest": 3}, "lowest_empty_orbital": {"eV": 0.78, "percent_on_the_guest": 36}}, "0": {"nearest_atoms_Å": {"Ga": [2.63, 2.66], "Al": [2.64, 2.65], "Sb": [3.07, 3.08, 3.09, 3.1, 3.1, 3.1]}, "largest_move_of_a_host_atom_Å": 0.04, "the_cell's_moment_μB": 2, "moment_on_the_guest_μB": 1.67, "highest_filled_orbital": {"eV": -0.07, "percent_on_the_guest": 9}, "lowest_empty_orbital": {"eV": 1.71, "percent_on_the_guest": 8}}}}}, "structure": {"host": {"relaxed_in": "r²SCAN+rVV10", "relaxed_by": "our DFT code", "cell": {"a": 4.338, "c": 6.129}, "sites": [["Ga", "1a", 0, 0, 0], ["Al", "1c", 0.5, 0.5, 0.5], ["Sb", "2g", 0, 0.5, 0.2487]], "starting_structure": "an ordered model of a disordered alloy, made by putting other elements into a structure from the Materials Project or the Crystallography Open Database and relaxing it with the learned potential PET-OMat"}, "defect_in_r²SCAN+rVV10": {"supercell_vectors_Å": [[-4.338, -8.677, -6.129], [4.338, -8.677, 6.129], [-8.677, 4.338, 6.129]], "the_16_nearest_atoms_from_the_guest_by_charge_Å": {"+2": [["Al", 0.0, -2.16, 1.59], ["Al", 0.06, 2.22, 1.54], ["Ga", 2.21, -0.01, -1.61], ["Ga", -2.26, 0.02, -1.57], ["Sb", 2.1, -2.13, -0.01], ["Sb", -2.15, -2.1, 0.01], ["Sb", -2.1, 2.15, 0.01], ["Sb", -0.06, 0.0, -3.02], ["Sb", -0.02, 0.07, 3.03], ["Sb", 2.17, 2.14, -0.06], ["Al", 4.32, -2.11, 1.51], ["Al", -4.32, 2.12, 1.53], ["Ga", 2.08, -4.35, -1.52], ["Ga", -2.15, -4.31, -1.55], ["Ga", 2.2, 0.0, 4.56], ["Al", 0.03, -2.19, -4.57]], "+1": [["Al", 0.0, -2.12, 1.61], ["Ga", -2.15, 0.02, -1.58], ["Al", 0.04, 2.15, 1.59], ["Ga", 2.15, -0.01, -1.62], ["Sb", 2.09, -2.13, -0.01], ["Sb", -2.14, -2.1, 0.03], ["Sb", -2.09, 2.15, 0.02], ["Sb", 2.14, 2.13, -0.04], ["Sb", -0.02, 0.0, -3.14], ["Sb", 0.0, 0.02, 3.15], ["Al", 4.3, -2.1, 1.53], ["Ga", -2.13, -4.31, -1.51], ["Ga", 2.09, -4.33, -1.54], ["Al", -4.3, 2.13, 1.55], ["Al", 4.33, 2.12, 1.53], ["Ga", -2.12, 4.34, -1.53]], "0": [["Ga", -2.15, 0.02, -1.49], ["Al", 0.03, -2.14, 1.55], ["Ga", 2.18, 0.0, -1.5], ["Al", 0.02, 2.16, 1.55], ["Sb", -2.16, -2.17, 0.02], ["Sb", 0.01, 0.0, -3.06], ["Sb", -2.16, 2.21, 0.03], ["Sb", 2.2, 2.19, 0.02], ["Sb", 2.2, -2.19, 0.02], ["Sb", 0.04, 0.01, 3.11], ["Al", 0.03, 2.19, -4.56], ["Al", 0.03, -2.19, -4.57], ["Ga", -2.14, -4.34, -1.51], ["Al", -4.32, -2.15, 1.58], ["Al", -4.32, 2.17, 1.58], ["Ga", -2.14, 4.37, -1.52]]}}}, "notes": {"on all the methods": ["Charges from +4 to −4 were calculated, in a supercell of 48 atoms whose images lie 11.5 Å apart. There, at one mean-value k-point, away from Γ, VASP relaxed 201 defect structures with PBEsol, and then, with r²SCAN+rVV10, the best at each charge that the defect held. A relaxation stops, often at its first step in the second functional, once it is predicted to gain under 4 meV more in the first or 8 meV in the second (16 after its first step), and that gain is counted. One that runs out of steps may have up to 50 meV left. The size correction (after Kumagai and Oba) uses a static permittivity of 13.6. Of the structures in PBEsol, 120 began from random places, at charges of +2, +1, 0, −1 and −2. An earlier best structure at each such charge was also relaxed further in PBEsol, towards a tolerance of 0.2 meV. Where PBEsol left other forms near the best there, the lowest few were relaxed in r²SCAN+rVV10 too. Last, nine in PBEsol began from the best structure of a nearby charge. That stage, with its finds carried to nearby charges, lowered the first supercell's own state by 0.08 eV at −1 and 0.16 eV at −2. Since the first supercell's size can decide between close structures, one more of them, at a charge of +1, was relaxed in r²SCAN+rVV10 in a larger one too. No clearly lower state came of that.", "Only its likeliest places and some random ones were calculated, so a lower one may have been missed.", "A guest that takes a host atom's site, and leaves that atom between the others, can count as this defect too, but the search often misses such forms. The values aren't compared with those of the two as separate defects, which may cost less.", "Only the nearest neighbours are listed, so longer bonds may be left out.", "Every value leaves out spin–orbit coupling, which in r²SCAN+rVV10 narrows the host's gap by 0.21 eV (28%).", "The host was relaxed with its symmetry kept. On a coarser k-mesh that both codes took, VASP's gap with the supercell's PAW files differs from our DFT code's in HSE06 by +0.032 eV (+2.9%), and in DD-RSH-CAM by +0.132 eV (+11.2%). The conduction-band bottom is set by our DFT code's gap, so depths below it from VASP's cells would change by as much against VASP's own.", "DD-RSH-CAM's share of exact exchange comes from the electronic permittivity in r²SCAN, and wasn't made self-consistent. Fitted to the screening in the random-phase approximation on r²SCAN's bands, its inverse range is 1.15 Å⁻¹.", "The search can still miss a lower structure. In 91 settled defects of a random sample, twelve further random starting structures at each charge that they held lowered the least energy at some Fermi level by over 0.1 eV in 11, in r²SCAN's first supercell. The median of those falls was 0.4 eV (17% of the gap), and the largest 1.9 eV. Counting unstable charges too, 27 of 424 states fell by over 0.1 eV. This record's search had one more round than was tested there, and how often that still misses a structure wasn't measured.", "At a charge of −1 and −2, the search's last stage replaced its earlier state, for a gain of under 0.5 eV. That earlier state could still be the lower in a larger supercell or a hybrid.", "To scale any error here, 0.1 eV is 9.1% of this crystal's gap in HSE06. The tests and other runs of ours that the methods' notes cite mostly used earlier builds of the programs."], "on r²SCAN+rVV10": ["Aligned by the mean electrostatic potential, HSE06's valence-band top lies 0.23 eV below r²SCAN+rVV10's, and its conduction-band bottom 0.13 eV above r²SCAN+rVV10's, whose gap is 0.73 eV with the supercell's settings. Unless it is said below, a deep level stays put while those edges move, so its depth changes by that edge's shift.", "With r²SCAN+rVV10, VASP also relaxed the states that are stable or nearly so in a larger supercell, of 96 atoms whose images lie 15.0 Å apart, and corrected them likewise. That changed their energies by +0.05 eV at +2, +0.14 eV at +1, +0.02 eV at 0, +0.19 eV at −1 and +0.10 eV at −2. In that cell they and the perfect crystal were last relaxed with four k-points in place of one, which by itself changed their energies by up to 0.17 eV. The results include those changes, while the structures and the relaxation that follows a capture are the first cell's. Any other charge takes the change of the nearest one that was repeated. Counting from the valence-band top, the first cell alone gave (+1/0) at 0.34 eV. A still larger cell might move (+1/0) by up to as much again, either way.", "No negative state was found to be stable in the gap (though the crossing (0/−2) lies only 0.12 eV inside the conduction band).", "At a charge of +2, it has 2 Al at 2.69 Å, 2 Ga at 2.74 Å and 6 Sb at 2.99 to 3.04 Å. At a charge of +1, with one unpaired electron and 84% of the atoms' spin on one Ru, it has 2 Al at 2.67 Å, 2 Ga at 2.67 to 2.70 Å and 6 Sb at 2.99 to 3.15 Å. At a charge of 0, with two unpaired electrons and 87% of the atoms' spin on one Ru, it has 2 Ga at 2.62 to 2.65 Å, 2 Al at 2.65 Å and 6 Sb at 3.06 to 3.11 Å.", "At a charge of −2 it or the atoms near it can rearrange, but the best such structure that was found misses being stable by 0.24 eV where it comes nearest: it has 2 Al at 2.39 to 2.55 Å, 2 Ga at 2.54 Å and 3 Sb at 2.69 to 2.72 Å, and one Al atom has moved 1.6 Å towards it.", "These energies put the crystal 4 meV per atom above its competing phases of other formulas, which is within the functional's error, so it is taken as level with them, which narrows the chemical potentials' range or fixes them. From its element at 0 K, whatever else that would form, it costs 1.30 eV less.", "At a charge of +1 the defect can capture an electron from the conduction-band bottom, which frees 0.87 eV. The atoms then move, by 3.4 amu^½ Å in mass-weighted distance, and give 0.13 eV to phonons, so the emission peaks at 0.74 eV. By the forces that set off that motion, the phonons' mean energy is 18 meV, and so the Huang–Rhys factor is 7.0. That makes the band 0.11 eV wide at half its height in the cold, and 0.20 eV at 300 K. The two states' parabolas cross 1.1 eV up, which is the classical barrier to capture without light. Any error in HSE06's gap passes into these energies. Stiff modes rule the phonons' mean energy, so the Huang–Rhys factor is a lower bound. This isn't the light of a transition within Ru's own d or f shells, which wasn't calculated. In our tests of an earlier version of this method in GaN, emission peaks were 0.15 to 0.9 eV too low, or 4 to 26% of its gap.", "Where Ru has a partly filled d or f shell, its levels are less sure, since r²SCAN misplaces such a shell. That near the valence-band top, and at so high a charge, (+2/+1) may not lie in the gap at all, given the error of the correction for the cell's size.", "With the Fermi level at the valence-band top, the formation energy is 5.25 eV at a charge of +4, 4.29 eV at +3, 7.96 eV at −3 and 10.04 eV at −4. By these runs those charges are never stable, and in a larger cell the defect may not keep them.", "The level (+2/+1) lies inside r²SCAN's own valence band, and would leave the gap if it moved with that edge to HSE06's. The level (+1/0) lies inside r²SCAN's own valence band, and would leave the gap if it moved with that edge to HSE06's. The charge +1 is stable by only 0.10 eV, which is within this method's error, so it may not be stable at all.", "The chemical potentials rest on energies at 0 K in r²SCAN+rVV10, by our DFT code, of the elements, the host and any competing phases, each relaxed within its symmetry and searched for lower magnetic states in small cells. Those phases were picked from lists of known and predicted crystals by earlier calculations and learned potentials' estimates, so one may have been missed. Unmeasured cells that seem to be only the host with a little of the guest weren't counted."], "on HSE06": ["Our DFT code then relaxed the perfect cell and nine of the defect's structures in HSE06, on the same lattice but without dispersion forces. The perfect cell's atoms moved by up to 0.01 Å, which gained 0.00 eV, and the defect's structures were given the same moves beforehand. The valence-band top and the gap of 1.09 eV are HSE06's by our DFT code for the crystal's own cell, whose atoms were relaxed likewise, but on a k-mesh and with its symmetry kept. That hardly changed the gap.", "At each structure's end our DFT code searched for a lower electronic state, with the net spin free. The atoms were held in that search, so it can miss a state that is lower only once they have moved. For the states that count it found none more than 0.03 eV lower.", "With r²SCAN+rVV10, VASP also relaxed the states that are stable or nearly so in a larger supercell, of 96 atoms whose images lie 15.0 Å apart, and corrected them likewise. That changed their energies by +0.05 eV at +2, +0.14 eV at +1, +0.02 eV at 0, +0.19 eV at −1 and +0.10 eV at −2. In that cell they and the perfect crystal were last relaxed with four k-points in place of one, which by itself changed their energies by up to 0.17 eV. HSE06 wasn't run in that cell, and its energies at those charges are given the same changes. A still larger cell might move a level by up to as much again, either way. Any other charge takes the change of the nearest one that was repeated.", "As the Fermi level rises through the gap, the defect's charge goes from +1 to 0. (+1/0) lies 0.13 eV above the valence-band top and 0.97 eV below the conduction-band bottom. No negative state was found to be stable in the gap (though the crossing (0/−2) lies only 0.20 eV inside the conduction band).", "Counting from the valence-band top, the study from r²SCAN+rVV10's energies, in the same gap, has (+2/+1) at 0.03 eV; (+1/0) at 0.23 eV.", "At a charge of +1, with one unpaired electron and 76% of the atoms' spin on one Ru, it has 2 Al at 2.68 Å, 2 Ga at 2.68 to 2.72 Å and 6 Sb at 2.99 to 3.16 Å. At a charge of 0, with two unpaired electrons and 77% of the atoms' spin on one Ru, it has 2 Ga at 2.62 to 2.65 Å, 2 Al at 2.65 Å and 6 Sb at 3.06 to 3.11 Å.", "At a charge of −2 it can rearrange, but the best such structure that was found misses being stable by 0.41 eV where it comes nearest: it has 2 Al at 2.39 to 2.54 Å, 2 Ga at 2.55 Å and 3 Sb at 2.68 to 2.71 Å, and one Al atom has moved 1.6 Å towards it.", "The defect's own relaxation in HSE06 gained 0.05 eV at +4, 0.02 eV at +3, 0.02 eV at +2, 0.01 eV at +1, 0.00 eV at 0, 0.02 eV at −1, 0.01 eV at −2, 0.02 eV at −3 and 0.01 eV at −4.", "Where Ru has a partly filled d or f shell, its levels are less sure, since its starting structures and spins come from semilocal functionals, and a hybrid too can misplace such a shell."], "on DD-RSH-CAM": ["Our DFT code then relaxed the perfect cell and nine of the defect's structures in DD-RSH-CAM, on the same lattice but without dispersion forces. The perfect cell's atoms moved by up to 0.02 Å, which gained 0.02 eV, and the defect's structures were given the same moves beforehand. The valence-band top and the gap of 1.16 eV are DD-RSH-CAM's by our DFT code for the crystal's own cell, whose atoms were relaxed likewise, but on a k-mesh and with its symmetry kept. That narrowed the gap by 0.01 eV. DD-RSH-CAM's share of exact exchange falls from 100% at short range to 8% at long range, which is the inverse of the crystal's electronic permittivity, and is half way between at 0.4 Å.", "At each structure's end our DFT code searched for a lower electronic state, with the net spin free. The atoms were held in that search, so it can miss a state that is lower only once they have moved. For the states that count it found none more than 0.03 eV lower.", "With r²SCAN+rVV10, VASP also relaxed the states that are stable or nearly so in a larger supercell, of 96 atoms whose images lie 15.0 Å apart, and corrected them likewise. That changed their energies by +0.05 eV at +2, +0.14 eV at +1, +0.02 eV at 0, +0.19 eV at −1 and +0.10 eV at −2. In that cell they and the perfect crystal were last relaxed with four k-points in place of one, which by itself changed their energies by up to 0.17 eV. DD-RSH-CAM wasn't run in that cell, and its energies at those charges are given the same changes. A still larger cell might move a level by up to as much again, either way. Any other charge takes the change of the nearest one that was repeated.", "As the Fermi level rises through the gap, the defect's charge goes from +1 to 0. (+1/0) lies 0.01 eV above the valence-band top and 1.15 eV below the conduction-band bottom. No negative state was found to be stable in the gap (though the crossing (0/−2) lies only 0.31 eV inside the conduction band).", "Counting from the valence-band top, the study from r²SCAN+rVV10's energies, in HSE06's gap of 1.1 eV, has (+2/+1) at 0.03 eV; (+1/0) at 0.23 eV.", "At a charge of +1, with one unpaired electron and 78% of the atoms' spin on one Ru, it has 2 Al at 2.68 Å, 2 Ga at 2.69 to 2.72 Å and 6 Sb at 2.99 to 3.18 Å. At a charge of 0, with two unpaired electrons and 83% of the atoms' spin on one Ru, it has 2 Ga at 2.63 to 2.66 Å, 2 Al at 2.65 Å and 6 Sb at 3.07 to 3.10 Å.", "At a charge of −2 it can rearrange, but the best such structure that was found misses being stable by 0.62 eV where it comes nearest: it has 2 Al at 2.38 to 2.53 Å, 2 Ga at 2.55 Å and 3 Sb at 2.67 to 2.71 Å, and one Al atom has moved 1.6 Å towards it.", "In DD-RSH-CAM some of the charge is in a band at a charge of +4, so that state is left out.", "The defect's own relaxation in DD-RSH-CAM gained 0.02 eV at +3, 0.03 eV at +2, 0.02 eV at +1, 0.01 eV at 0, 0.03 eV at −1, 0.02 eV at −2, 0.03 eV at −3 and 0.02 eV at −4.", "Where Ru has a partly filled d or f shell, its levels are less sure, since its starting structures and spins come from semilocal functionals, and a hybrid too can misplace such a shell.", "The level (+1/0) lies so near the valence-band top that the charge +1 may not be stable."]}, "run_times": ["HSE06 single point, with a search for lower states, in our DFT code (48 atoms): 156 s on 8 vCPUs (AMD EPYC).", "HSE06 relaxation, with a search for lower states, in our DFT code, 10 runs (48 to 49 atoms): 240 to 1,698 s each on 8 vCPUs (AMD EPYC, Intel Xeon).", "HSE06 band edges of the host in our DFT code, 2 runs (4 atoms): 12 to 14 s each on 16 vCPUs (Intel Xeon).", "HSE06 relaxation of the host's own cell in our DFT code (4 atoms): 20 s on 8 vCPUs (Intel Xeon).", "DD-RSH-CAM single point, with a search for lower states, in our DFT code (48 atoms): 342 s on 8 vCPUs (Intel Xeon).", "DD-RSH-CAM relaxation, with a search for lower states, in our DFT code, 10 runs (48 to 49 atoms): 171 to 2,726 s each on 8 vCPUs (AMD EPYC, Intel Xeon).", "DD-RSH-CAM band edges of the host in our DFT code, 2 runs (4 atoms): 16 to 21 s each on 16 vCPUs (Intel Xeon).", "DD-RSH-CAM relaxation of the host's own cell in our DFT code (4 atoms): 11 s on 8 vCPUs (AMD EPYC).", "HSE06 single point of a reference in our DFT code (2 atoms): 35 s on 8 vCPUs (AMD EPYC).", "r²SCAN+rVV10 single point, with a search for lower states, in our DFT code, 4 runs (48 to 49 atoms): 45 to 210 s each on 8 vCPUs (AMD EPYC, Intel Xeon).", "r²SCAN+rVV10 single point of a reference in our DFT code (2 atoms): 4 s on 8 vCPUs (AMD EPYC).", "G₀W₀ of the host in our DFT code (4 atoms): 13 s on 16 vCPUs (AMD EPYC).", "G₀W₀ of a doped supercell in our DFT code (49 atoms): 116 s on 16 vCPUs (Intel Xeon)."]}